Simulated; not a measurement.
{"formula": "Rb3Ce2MgSe6", "space_group": "C2/m", "property": "magnetic ground state among collinear orders", "method": {"name": "r²SCAN+rVV10", "program": "dft", "known_error": "On compounds of Ce, Yb and the actinides in our tests, it told rightly whether a magnet has a net moment or is an antiferromagnet in 29 of 41, and gave moments to 30 of 43 that have no magnetic order. Its competing phases and elements may have used any of our builds. Put on one zero, their energies agreed within 0.13 meV per atom in nine of ten, but about one magnetic run in fifty ended in another state."}, "notes": ["The moments are spins alone, and a site's is that within a sphere whose radius is about 0.4 of its atom's shortest bond.", "r²SCAN leaves the 4f electron of trivalent Ce at the Fermi level, which can make an insulator a metal. A partly filled 4f shell has several states in r²SCAN, and a calculation can end in one that is up to 0.1 eV per atom above the lowest.", "r²SCAN+rVV10 can give a metal moments that are too large, or that the real one lacks, and can choose the wrong order.", "The moment on Ce is the spin alone, without the orbital moment, which opposes the spin and is usually larger."], "caution": "Some of these results are doubtful; see the notes after them.", "values": {"magnetic_order": "antiferromagnetic", "kind_of_order_is_decided_in_this_method": false, "net_moment_μB_per_formula_unit": 0.0, "site_moments_μB": {"Ce": [0.59, -0.59]}, "list_of_orders": [{"order": "the ground state's order (spins opposed in 1/3 of the Ce–Ce pairs at 4.24 Å and half at 8.24 Å)", "energy_meV_per_magnetic_atom": -60}, {"order": "spins opposed in 2/3 of the Ce–Ce pairs at 4.24 Å and all at 8.24 Å", "energy_meV_per_magnetic_atom": -59}, {"order": "spins opposed in 2/3 of the Ce–Ce pairs at 4.24 Å and none at 8.24 Å", "energy_meV_per_magnetic_atom": -59}, {"order": "spins opposed in 2/3 of the Ce–Ce pairs at 4.24 Å and half at 8.24 Å", "energy_meV_per_magnetic_atom": -59}, {"order": "spins opposed in all of the Ce–Ce pairs at 4.24 Å and none at 8.24 Å", "energy_meV_per_magnetic_atom": -59}, {"order": "parallel spins", "energy_meV_per_magnetic_atom": 0}]}, "structure": {"cell": {"a": 7.34, "b": 12.721, "c": 8.239, "beta": 107.33}, "sites": [["Rb", "2a", 0, 0, 0], ["Rb", "4g", 0, 0.333, 0], ["Ce", "4h", 0, 0.1666, 0.5], ["Mg", "2d", 0, 0.5, 0.5], ["Se", "4i", 0.2393, 0, 0.6962], ["Se", "8j", 0.2282, 0.3368, 0.6957]], "relaxed_in": "r²SCAN+rVV10", "starting_structure": "a calculated one from the Alexandria database"}, "ground_state": {"method": "r²SCAN+rVV10", "program": "dft", "energy_above_hull_meV_per_atom": 20}, "notes_on_the_results": {"notes": ["By their coarse meshes of k-points, the list's energies can be several meV off.", "The magnetic order is undecided, since the states that were compared may fill their orbitals differently. The values are for the one that ends lowest. Spins are opposed in 1/3 of the Ce–Ce pairs at 4.24 Å. The spins form (110) layers 2.0 to 4.1 Å apart, two up and two down.", "This is the lowest state found from 11 collinear starts. The list's distances and energies, per Ce, are from rougher runs with fewer k-points, on the structure relaxed from parallel spins. With the full k-points, and relaxed only where that promised a gain, this state lies 60 meV per Ce below parallel spins. Relaxing this order promised next to no gain, so its structure is the one to which the parallel start relaxed. The list leaves out further states, from −58 up.", "In our runs on such 4f spins, the parallel order and the best opposed one mostly lie within a few meV, so a difference this large probably comes from another filling of the 4f orbitals. So the order is in doubt.", "The ground state's Fermi level lies less than 0.1 eV above a gap of about 0.9 eV, with 2 electrons between them for every 24 atoms, and less than 0.1 eV below a gap of about 0.6 eV, with 2 holes between them for every 24 atoms."]}}